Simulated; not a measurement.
{"formula": "C12H12N2S2", "space_group": "P2_1/c", "property": "Bader charges", "method": {"name": "r²SCAN+rVV10, with Bader's analysis of the density", "program": "our DFT code", "known_error": "In our tests on over 100 crystals, our DFT code's and VASP's mean charges of an element differed by 0.01 e in the median, and by about 0.3 e at most, in perchlorates, where our DFT code's match a calculation with all the electrons."}, "notes": ["Sites are numbered by element in the order of the structure's list, and are given only where an element's atoms differ by 0.05 e or more.", "A Bader charge is not an oxidation state: in a salt it's usually smaller, and in an alloy it also counts how the atoms share the space.", "Our own script averages the atoms' charges, and gives any maximum of the density on a bond between two like atoms of a non-metal or metalloid to those atoms.", "The remaining notes are on the crystal's structure and ground state.", "In a crystal of molecules, the gap in r²SCAN+rVV10 was typically 35 to 45% narrower than by G₀W₀ in our tests."], "values": {"mean_charges_e": {"C": 0.12, "H": 0.08, "N": -1.29, "S": 0.12}, "charges_of_unlike_sites_e": {"C1": 0.54, "C2": 0.58, "C3": -0.02, "C4": -0.02, "C5": -0.21, "C6": -0.16, "H1": 0.08, "H2": 0.05, "H3": 0.1, "H4": 0.07, "H5": 0.07, "H6": 0.08}, "mean_basin_volumes_Å3": {"C": 10.2, "H": 6.2, "N": 15.3, "S": 23.9}}, "structure": {"cell": {"a": 8.49, "b": 5.282, "c": 13.275, "beta": 112.74}, "sites": [["C", "4e", 0.0215, 0.0965, 0.4667], ["C", "4e", 0.0572, 0.5549, 0.643], ["C", "4e", 0.1001, 0.0381, 0.8477], ["C", "4e", 0.1814, 0.0936, 0.4612], ["C", "4e", 0.2227, 0.2212, 0.9003], ["C", "4e", 0.4364, 0.5307, 0.3173], ["H", "4e", 0.123, 0.6122, 0.2996], ["H", "4e", 0.1555, 0.0835, 0.1852], ["H", "4e", 0.2709, 0.5536, 1.0037], ["H", "4e", 0.3423, 0.5256, 0.2334], ["H", "4e", 0.4231, 0.7041, 0.358], ["H", "4e", 0.4355, 0.0228, 0.183], ["N", "4e", 0.0993, 0.7315, 0.5864], ["S", "4e", 0.4237, 0.2426, 0.8942]], "relaxed_in": "r²SCAN+rVV10", "starting_structure": "a measured one from the Crystallography Open Database"}, "ground_state": {"method": "r²SCAN+rVV10", "program": "our DFT code", "energy_above_hull_meV_per_atom": 188, "magnetic_order": "none"}, "run_times": {"this_property": ["Our DFT code, r²SCAN+rVV10 single point with Bader charges (56 atoms, 72 k-points): 29 s on 16 vCPUs (Intel Xeon)."]}}